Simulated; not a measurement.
{"step": "MoF6* → MoF5* + F*", "covered_by": "N(CH3)2*, 4 in the cell, or 3.2 a nm²", "face": "tetragonal MoSi₂(112)", "about": "Part of a network of reactions for the thermal atomic layer deposition of MoSi2 on itself. The slab was cut from the crystal at rev-vdW-DF2's lattice (a = 3.215, c = 7.867 Å), and is 8.3 Å thick, with its lowest 57% of atoms held and Si outermost. In rev-vdW-DF2 it had the lowest surface energy of 19 endings of 9 low-index faces that aren't polar, each in its smallest cell, at chemical potentials midway between those of the film's equilibria with its two neighbouring solids. In rev-vdW-DF2's tests of this slab with Cl, CO and an adatom, a finer k-mesh than the energies' moved an energy of adsorption by up to 0.02 eV (1.8%), a wider cell (where the site was the same) by 0.03 eV (2.3%), and more held layers by 0.09 eV (7.4%), where the percentages are of those energies' mean size. Its outer atoms shift off their symmetric places, in patterns that lie within 0.02 eV a cell of one another. The film is taken to be this form of the crystal, though it may grow in another, or be amorphous.", "method": "Plane-wave PAW DFT in our DFT code. rev-vdW-DF2 made the structures and vibrations, from starts that learned potentials proposed, and r²SCAN+rVV10, optB88-vdW and RPBE are single points on those structures. optB88-vdW is close kin to rev-vdW-DF2, so their agreement shows little. RPBE has no dispersion, so it binds large fragments too weakly, to the slab and to each other. A star marks what is adsorbed. Energies are electronic, with no zero-point energy unless they say so. PET-MAD ran with D3 dispersion. The slab is Mo24Si60, with its lowest 48 atoms held, in a cell of 1.24 nm² by 27.5 Å, with a dipole correction. Its k-mesh is 2×2 shifted for structures and 3×3 for energies, which are extrapolated from a Gaussian smearing of 0.2 eV. Each energy had a search for lower electronic states. rev-vdW-DF2's also tested for a magnet, and the other methods have spin only where it found one. In a bond or a structure the slab's atoms are marked (s) and the layer's (l), and z is from the slab's highest atom under the layer alone. Atoms count as bonded within 1.22 times the sum of their covalent radii plus 0.1 Å, and hollows of different stacking aren't told apart. Wavenumbers are with the slab held still, so by the reduced mass the stretch of a bond to one of its atoms is too low, by up to about half where that atom is much the lighter. The layer is held still too, so the stretch of a heavy atom's bond to one of its light atoms can be several times too low. The layer's copies are spectators, and whatever the equation names is added to them. Every structure has that same count, which stay whole on the slab but are arranged anew, and its energy is taken against the layer alone, as its own search arranged it, which needn't be the lowest way. What is added can squeeze the spectators into the rest of a small cell, which can cost more than on a wide face at this coverage. Only a metal atom that is added, bare or in a complex, may bond to spectators, and not if one of its ligands is their like. Any other bond to one counts as another species, and so as another step. Whether such a layer would form, or last at a process's temperature, isn't tested here. Each reactant and product is at its lowest found, in a cell of its own with the whole layer. But MoF6* was sought by landing the free molecule, so a lower form may lie behind a barrier. A path may pass through such a form, and the values still count from the given one.", "the_layer_alone_in_rev-vdW-DF2": {"copies_by_their_bonds": {"N to 1 Si": 4}}, "search": "The learned potential PET-MAD began 18 scans and 40 guesses with the bonds half made, tried tops in 112 further arrangements of the spectators, and refined the lowest. DFT tried 3 of its lowest paths, and a lower one may exist. Moves between sites, of the spectators too, are taken to be faster than the step.", "known_errors": ["Against 15 barriers of small molecules on Ru, Rh, Ir and NiAl, derived from measurements (three are those of functionals that match molecular beams, one of them RPBE), the mean absolute error was 0.41 eV (46% of the mean size) in rev-vdW-DF2, 0.50 (55%) in r²SCAN+rVV10, 0.35 (39%) in optB88-vdW and 0.16 (18%) in RPBE. On average rev-vdW-DF2 put the 7 from the gas 0.56 eV (77%) too low, the 5 splittings on the surface 0.29 eV (31%) too low and the 3 recombinations 0.28 eV (22%) too high. In rev-vdW-DF2, 29 differences between them of over 0.2 eV (0.87 on average) were 58% off, and 86% had the right sign. So rev-vdW-DF2 missed our pass mark (0.2 eV and 25%, with differences under 50% off and 85% right in sign). RPBE met it. Trends between faces are barely tested. No measured case had a halogen, a precursor or a large ligand, or was on Mo or a silicide.", "In all 26 whole reactions that were checked against tabulated enthalpies (of metal halides, carbonyls and RuO₄), all four methods put the way from the gaseous precursor to the film too far uphill, by a mean 1.6 to 1.9 eV a molecule (47% to 57% of the mean size). Their spread doesn't show this error, and how it's shared among the steps is unknown.", "That check is of clean faces. Among spectators only two values were checked, water's binding among O on Ru and CO's barrier to burning among O on Rh (with 0.44 of a layer, against the measured 0.5), and the mean absolute error was 0.18 eV (20% of the mean size) in rev-vdW-DF2, 0.33 (37%) in r²SCAN+rVV10, 0.18 (21%) in optB88-vdW and 0.27 (30%) in RPBE. These are too few for a pass.", "A lower arrangement may exist. A fragment that is no step's reactant has seldom had such a start.", "Of 161 random states and tops on covered faces, a search twice as long from another seed found one lower by over 0.1 eV for 29 (18%), by 1.12 eV at most, and only a higher one for 25. It found one for 1 of the 2 that had none.", "In 14 random cases with no spin in the narrower cells, VASP's r²SCAN+rVV10 gave the saddles' heights over their two ends within 0.008 eV of this program's on average (1.0% of their mean size), and 0.04 eV at worst."], "outcome": "The top is a saddle that was converged on DFT's forces, with a negative curvature along its mode. DFT relaxations from its two sides gave the structures before and after it. Those could stop at 0.05 eV/Å, so either may be a shelf and no true minimum. The saddle's mode hardly changes the reacting Mo–F distance, so it's mainly another motion, such as a turn, a slide or an approach to the slab.", "top_above_the_reactants_eV": {"covered": {"r²SCAN+rVV10": 0.57, "optB88-vdW": 0.52, "RPBE": 0.84}, "clean": {"r²SCAN+rVV10": 0.43, "optB88-vdW": 0.35, "RPBE": 0.4}}, "top_above_the_free_molecule_eV": {"covered": {"r²SCAN+rVV10": -2.64, "optB88-vdW": -2.34, "RPBE": -0.66, "signs": "agree"}, "clean": {"r²SCAN+rVV10": -2.73, "optB88-vdW": -2.34, "RPBE": -1.52}}, "rise_of_the_top_from_the_clean_face_eV": {"r²SCAN+rVV10": 0.09, "optB88-vdW": 0.0, "RPBE": 0.86, "signs": "too near zero to tell"}, "rates": {"about": "By transition-state theory, at kT/h over the highest in free energy of the top and the two sides, with no tunnelling, diffusion or count of equivalent paths. Where two fragments meet, a constant is per site, and is to be multiplied by both coverages. The adsorbate's atoms vibrate harmonically on a rigid slab, with imaginary modes and those under 50 cm⁻¹ raised to that, which understates the entropy of what is loosely bound. They leave out the layer's own vibrations and the entropy of its arrangements. The products apart have no energy here, so no rise to them is counted.", "°C": [200, 300, 400], "forward": {"rev-vdW-DF2_zero_point_change_to_the_top_eV": 0.0, "rev-vdW-DF2_prefactor_over_the_top_at_300_°C_per_s": "1.7e+12", "log10_rate_constant_per_s": {"rev-vdW-DF2": [7.0, 7.9, 8.6], "r²SCAN+rVV10": [6.1, 7.2, 7.9], "optB88-vdW": [6.7, 7.7, 8.3], "RPBE": [3.3, 4.8, 5.9], "range": [3.7, 3.1, 2.7], "range_without_RPBE": [0.9, 0.7, 0.7]}}, "from_the_gas": {"about": "Of an ideal gas that is trapped at every collision, and then either leaves or takes this step, on 15 sites a nm². It assumes a free way to where the path begins, which may be a ready hole in the layer, so the real chance may be orders of magnitude lower.", "collisions_per_site_and_s_at_10_Pa": [5600.0, 5100.0, 4700.0], "log10_chance_per_collision_if_the_way_in_is_free": {"rev-vdW-DF2": [0.0, 0.0, 0.0], "r²SCAN+rVV10": [0.0, 0.0, 0.0], "optB88-vdW": [0.0, 0.0, 0.0], "RPBE": [0.0, 0.0, 0.0], "range": [0.0, 0.0, 0.0], "range_without_RPBE": [0.0, 0.0, 0.0]}}}, "in_rev-vdW-DF2": {"apart": {"MoF6*": "F to 1 Si (×2)", "MoF5*": "Mo to 1 Mo and 2 Si; F to 1 Si (×3)"}, "along_the_path": {"before": {"eV_against_the_top_on_the_structures_mesh": -0.47, "parting_Mo1–F3_Å": 2.33, "bonded": "F to 1 Si (×2)"}, "top": {"eV_against_the_top_on_the_structures_mesh": 0.0, "parting_Mo1–F3_Å": 2.25, "bonded": "Mo to 1 Si; F to 1 Si (×2)"}, "after": {"eV_against_the_top_on_the_structures_mesh": -0.45, "parting_Mo1–F3_Å": 3.8, "bonded": "Mo to 1 Mo and 2 Si; F to 1 Si (×2)"}}, "at_the_top": {"bonds_to_the_slab_Å": {"Mo1–Si(s)": [2.83], "F3–Si(s)": [1.73], "F5–Si(s)": [1.64]}, "own_bonds_Å": {"Mo1–F2": 1.85, "Mo1–F3": 2.25, "Mo1–F4": 1.9, "Mo1–F6": 1.89, "Mo1–F7": 1.89}, "bader_charge_e": -1.86, "bader_charges_e": {"Mo1": 2.3, "F2": -0.58, "F3": -0.85, "F4": -0.59, "F5": -0.87, "F6": -0.64, "F7": -0.64}, "work_function_eV": {"the_layer_alone": 3.81, "with_it": 4.74}, "moment_of_the_cell_μB": 1.48, "wavenumbers_cm-1": "34i 36 75 84 96 106 115 135 156 165 178 203 222 237 264 458 547 585 588 619 647", "to_the_nearest_spectators_Å": ["F2–H(l) 2.26", "F6–H(l) 2.41", "F6–H(l) 2.47"], "structure_Å": "Mo1 0.00 0.00 2.21; F2 -1.47 0.72 3.08; F3 1.88 -1.06 1.56; F4 0.77 -0.53 3.86; F5 -1.44 2.75 1.52; F6 1.16 1.46 1.94; F7 -0.80 -1.70 1.96; Si(s) -0.39 -0.27 -0.58; Si(s) 2.15 -1.08 -0.15; Si(s) -1.32 2.56 -0.10; H(l) -3.72 0.55 3.03; H(l) 0.73 3.83 1.89; H(l) 3.52 1.12 2.59"}}, "notes": ["On the clean face, the saddle's mode hardly changes the reacting Mo–F distance, so it's mainly another motion, such as a turn, a slide or an approach to the slab.", "The two faces' tops are bound in unlike ways, so their difference includes a change of path."], "doubts": ["The barrier to getting through the layer from the gas has no estimate here, and may be what limits this step.", "Some of these results are doubtful; see the notes after them."], "notes_on_the_results": {"doubts": ["In MoF6* on the clean face one Mo–F bond is 2.40 Å, against another's 1.86, so that ligand has nearly left.", "In rev-vdW-DF2 1 of 6 starts of MoF5* didn't stay as they were. The lowest of those became MoF4* + F*, 0.19 eV below the given state, which may be short-lived.", "On PET-MAD 9 of 56 starts of MoF5* broke up, so it may split where it reaches the slab, as most of those starts put it in a ready hole in the layer. Its state is only the lowest that stayed whole."]}, "run_times": ["a search for a fragment's layers with the learned potential PET-MAD (165 atoms): 3,953 s on 16 vCPUs (AMD EPYC).", "anneals by molecular dynamics, and relaxations with a learned potential, and not DFT (120 atoms): 122 s on one shared H100.", "relaxations with a learned potential, and not DFT (120 atoms): 3 s on one shared H100.", "rev-vdW-DF2 relaxation of a slab in our DFT code, 5 runs (120 atoms): 144 to 567 s each on 16 vCPUs (AMD EPYC, Intel Xeon).", "rev-vdW-DF2 single point on a slab in our DFT code, with a search for lower electronic states, 3 runs (120 atoms): 22 to 979 s each on 16 vCPUs (AMD EPYC, Intel Xeon).", "a search for a fragment's poses with the learned potential PET-MAD (91 atoms): 348 s on 16 vCPUs (AMD EPYC).", "a search for a step's saddles with the learned potential PET-MAD, 2 runs (91 to 127 atoms): 1,068 to 7,961 s each on 16 vCPUs (AMD EPYC, Intel Xeon).", "a search for a fragment's poses among spectators with the learned potential PET-MAD (127 atoms): 496 s on 16 vCPUs (AMD EPYC).", "rev-vdW-DF2 search for a saddle and its ends in our DFT code, with the learned potential PET-MAD choosing the steps (127 atoms): 2,247 s on 16 vCPUs (AMD EPYC).", "r²SCAN+rVV10 single point on a slab in our DFT code, with a search for lower electronic states (120 atoms): 139 s on 16 vCPUs (AMD EPYC).", "optB88-vdW single point on a slab in our DFT code, with a search for lower electronic states (120 atoms): 48 s on 16 vCPUs (AMD EPYC).", "RPBE single point on a slab in our DFT code, with a search for lower electronic states (120 atoms): 129 s on 16 vCPUs (Intel Xeon).", "rev-vdW-DF2 single point on a slab in our DFT code, with a search for lower electronic states (127 atoms): 324 s on 32 vCPUs (AMD EPYC).", "r²SCAN+rVV10 single point on a slab in our DFT code, with a search for lower electronic states (127 atoms): 236 s on 32 vCPUs (AMD EPYC).", "optB88-vdW single point on a slab in our DFT code, with a search for lower electronic states (127 atoms): 205 s on 32 vCPUs (Intel Xeon).", "RPBE single point on a slab in our DFT code, with a search for lower electronic states (127 atoms): 130 s on 32 vCPUs (AMD EPYC).", "rev-vdW-DF2 force constants of an adsorbate by finite differences in our DFT code, 2 runs (127 atoms): 352 to 879 s each on 16 vCPUs (AMD EPYC, Intel Xeon)."]}